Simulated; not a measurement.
{"formula": "BaZn2SnGe", "space_group": "I4mm", "property": "electric field gradients and quadrupole couplings", "method": {"name": "r²SCAN", "program": "dft", "known_error": "In our tests on 74 crystals, 83 quadrupole couplings of various elements lay typically 10% from the measured ones, and within 25% four times in five, though small ones can be far off."}, "notes": ["The gradients are for atoms at rest. Vzz is the tensor's principal value of largest size. A coupling is the size of eQVzz/h, for the isotope's tabulated quadrupole moment Q (Stone, IAEA, INDC(NDS)-0833, 2021).", "Spin–orbit coupling is left out, which can move the gradients at and beside Sn. In our tests it moved some heavy elements' by next to nothing, and Bi's in Bi₂Se₃ by over half."], "caution": "Some of these results are doubtful; see the notes after them.", "values": {"sites": {"Ba": {"Vzz_1e21_V_per_m2": 4.26, "asymmetry": 0.0, "isotope": "137Ba", "quadrupole_coupling_size_MHz": 24.3, "highest_NQR_line_MHz": 12.2}, "Zn": {"Vzz_1e21_V_per_m2": -1.89, "asymmetry": 0.11, "Vzz_axis": "along c", "isotope": "67Zn", "quadrupole_coupling_size_MHz": 5.58, "highest_NQR_line_MHz": 1.67}, "Sn": {"Vzz_1e21_V_per_m2": 11.0, "asymmetry": 0.0}, "Ge": {"Vzz_1e21_V_per_m2": 7.45, "asymmetry": 0.0, "isotope": "73Ge", "quadrupole_coupling_size_MHz": 35.3, "highest_NQR_line_MHz": 5.89}}}, "structure": {"cell": {"a": 4.681, "c": 10.848}, "sites": [["Ba", "2a", 0, 0, 0], ["Zn", "4b", 0, 0.5, 0.2396], ["Sn", "2a", 0, 0, 0.3716], ["Ge", "2a", 0, 0, 0.6244]], "relaxed_in": "r²SCAN", "starting_structure": "a calculated one from the Open Quantum Materials Database"}, "ground_state": {"method": "r²SCAN", "program": "dft", "energy_above_hull_meV_per_atom": 23, "magnetic_order": "none"}, "notes_on_the_results": {"notes": ["At Ba, Sn and Ge, a coarser mesh of k-points may change the gradient by up to a quarter, or by 0.04 × 10²¹ V/m² where it is small."]}, "run_times": {"this_property": ["r²SCAN single point with electric field gradients (5 atoms, 3,888 k-points): 14 s on 16 vCPUs (AMD EPYC).", "r²SCAN single point with electric field gradients (5 atoms, 1,600 k-points): 30 s on 4 vCPUs (AMD EPYC).", "Together these used 5.7 vCPU-minutes."]}}